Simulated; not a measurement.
{"formula": "Sr6RhAu2", "space_group": "P2_1/c", "property": "relaxed structure and formation energy", "method": {"name": "r²SCAN", "program": "dft", "known_error": "On alloys and other crystals with few anions or none in our tests, it missed measured formation enthalpies by 0.05 eV per atom and volumes by 1.5% on average. Its competing phases and elements may have used any of our builds. Put on one zero, their energies agreed within 0.13 meV per atom in nine of ten, but about one magnetic run in fifty ended in another state."}, "notes": ["A learned potential took the relaxation's first steps, and DFT finished it. No distortion of lower symmetry was looked for, except any that an order of spins or orbitals brings, so the crystal may be unstable against one.", "The values with spin–orbit coupling rest on a further run, with no atom moved. All the others leave it out.", "The hull is built from a list of measured and predicted phases of these elements, in the same method. Most of those were relaxed by a learned potential and then loosely by DFT, which in a few left the potential's cell as it was.", "In our tests the cohesive energies of 22 transition metals missed by 0.4 eV per atom on average, and a compound carries its elements' errors in proportion.", "The states at the Fermi level are averaged over about 0.1 eV.", "A label such as Sr1 counts that element's sites, in the structure's order.", "The formation energy is relative to fcc Sr (ferromagnetic in r²SCAN, unlike the real metal; the moments lower that metal by about 8 meV per Sr atom), fcc Rh and fcc Au.", "Our list of phases has no other structure of this formula, so none was compared."], "structure": {"cell": {"a": 7.445, "b": 8.189, "c": 13.018, "beta": 122.86}, "sites": [["Sr", "4e", 0.0897, 0.0474, 0.2437], ["Sr", "4e", 0.2357, 0.6888, 0.0719], ["Sr", "4e", 0.3871, 0.1701, 0.0656], ["Rh", "2a", 0, 0, 0], ["Au", "4e", 0.3032, 0.1143, 0.753]], "relaxed_in": "r²SCAN", "before_relaxation": {"source": "a calculated one from the Alexandria database", "space_group": "P2_1/c", "cell": {"a": 7.398, "b": 8.298, "c": 13.073, "beta": 123.51}, "sites": [["Sr", "4e", 0.0964, 0.0437, 0.2466], ["Sr", "4e", 0.2291, 0.6879, 0.0675], ["Sr", "4e", 0.3936, 0.1701, 0.066], ["Rh", "2a", 0, 0, 0], ["Au", "4e", 0.2995, 0.1157, 0.7479]]}}, "values": {"formation_energy_eV_per_atom": -0.457, "energy_above_hull_meV_per_atom": 10, "cohesive_energy_eV_per_atom": 3.02, "band_gap_eV": 0.0, "states_at_fermi_level_per_eV_per_atom": 0.54, "unenhanced_sommerfeld_coefficient_mJ_per_K2_per_mol_of_atoms": 1.28, "density_g_per_cm3": 5.09, "volume_Å3_per_atom": 37.03, "magnetic_order": "none", "formation_energy_with_spin_orbit_eV_per_atom": -0.452, "band_gap_with_spin_orbit_eV": 0.0, "states_at_fermi_level_with_spin_orbit_per_eV_per_atom": 0.57, "dimensions_of_bonding": 3, "is_polar": false, "nearest_neighbours_Å": {"Sr–Rh": 2.88, "Sr–Au": 3.16}, "neighbours": {"Sr1": "1 Rh at 2.89 Å and 2 Au at 3.16 and 3.23 Å", "Sr2": "1 Rh at 2.94 Å, 3 Au (1 at 3.27, 1 at 3.33 and 1 at 3.99 Å) and 6 Sr at 3.97 to 4.23 Å", "Sr3": "1 Rh at 2.88 Å and 3 Au (1 at 3.23, 1 at 3.33 and 1 at 3.79 Å)", "Rh": "6 Sr (2 at 2.88, 2 at 2.89 and 2 at 2.94 Å) [octahedron]", "Au": "8 Sr (6 at 3.16 to 3.33 and 2 at 3.79 to 3.99 Å)"}, "lowest_mixture_of_other_formulas": [{"formula": "Sr3Au2", "space_group": "R-3", "share_of_atoms": 0.556, "formation_energy_eV_per_atom": -0.693, "structure_is_from": "the Materials Project"}, {"formula": "Sr5Rh2", "space_group": "C2/c", "share_of_atoms": 0.259, "formation_energy_eV_per_atom": -0.195, "structure_is_from": "Alexandria"}, {"formula": "Sr4Rh", "space_group": "Cmce", "share_of_atoms": 0.185, "formation_energy_eV_per_atom": -0.169, "structure_is_from": "OQMD"}], "energy_above_that_mixture_meV_per_atom": 10}, "notes_on_the_results": {"notes": ["No lower state came from starting with parallel spins."]}, "run_times": {"relaxation_and_ground_state": ["The learned potential PET-MAD, first guess at the structure, which DFT may not use (18 atoms): 11 s on 4 vCPUs (AMD EPYC).", "r²SCAN single point (18 atoms, 18 k-points, spin-polarised): 85 s on 4 vCPUs (Intel Xeon).", "r²SCAN single point, 3 runs (18 atoms, 60 k-points, light settings): from 14 s to 31 s (spin-polarised) on 16 vCPUs, summing to 59 s.", "r²SCAN relaxation, 2 runs (18 atoms): 31 s (140 k-points, 2 steps) and 62 s (60 k-points, 7 steps) on 16 vCPUs (Intel Xeon).", "r²SCAN single point with band energies (18 atoms, 72 k-points, bands at 136 k-points): 38 s on 16 vCPUs (Intel Xeon).", "r²SCAN single point with density of states (18 atoms, 36 k-points, 288-point k-mesh for the density of states): 45 s on 16 vCPUs (Intel Xeon).", "r²SCAN+SOC single point with density of states (18 atoms, 36 k-points, 288-point k-mesh for the density of states): 4.1 min on 16 vCPUs (Intel Xeon).", "Together these used 2.2 vCPU-hours."]}}